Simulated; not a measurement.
{"formula": "LaAg3P2S8", "space_group": "C2/c", "property": "electric field gradients and quadrupole couplings", "method": {"name": "r²SCAN", "program": "dft", "known_error": "In our tests on 74 crystals, 83 quadrupole couplings of various elements lay typically 10% from the measured ones, and within 25% four times in five, though small ones can be far off."}, "notes": ["The gradients are for atoms at rest. Vzz is the tensor's principal value of largest size. A coupling is the size of eQVzz/h, for the isotope's tabulated quadrupole moment Q (Stone, IAEA, INDC(NDS)-0833, 2021). A site's number counts its element's sites in the structure's order.", "The remaining notes are on the crystal's structure and ground state.", "r²SCAN puts Cu's and Ag's filled d levels too high, so such a compound's gap is typically 0.6 to 1.1 eV too narrow, and can close."], "structure": {"cell": {"a": 16.995, "b": 9.477, "c": 9.63, "beta": 123.26}, "sites": [["Ag", "4e", 0, 0.0688, 0.25], ["Ag", "8f", 0.1488, 0.1105, 0.7663], ["La", "4e", 0, 0.4631, 0.25], ["P", "8f", 0.1003, 0.2504, 0.0679], ["S", "8f", 0.0402, 0.3131, 0.5756], ["S", "8f", 0.1256, 0.0516, 0.0173], ["S", "8f", 0.1391, 0.2494, 0.3094], ["S", "8f", 0.172, 0.3988, 0.0269]], "relaxed_in": "r²SCAN", "starting_structure": "a guess, made by putting other elements into another crystal's structure, and relaxing or resizing it with learned potentials"}, "values": {"sites": {"Ag1": {"Vzz_1e21_V_per_m2": 6.5, "asymmetry": 0.62}, "Ag2": {"Vzz_1e21_V_per_m2": 6.24, "asymmetry": 0.58}, "La": {"Vzz_1e21_V_per_m2": 6.61, "asymmetry": 0.35, "Vzz_axis": "at 69° to its shortest bond (to S)", "isotope": "139La", "quadrupole_coupling_size_MHz": 32.9, "highest_NQR_line_MHz": 6.97}, "P": {"Vzz_1e21_V_per_m2": 1.39, "asymmetry": 0.22}, "S1": {"Vzz_1e21_V_per_m2": 16.4, "asymmetry": 0.27, "isotope": "33S", "quadrupole_coupling_size_MHz": 27.5, "highest_NQR_line_MHz": 13.9}, "S2": {"Vzz_1e21_V_per_m2": 17.0, "asymmetry": 0.47, "isotope": "33S", "quadrupole_coupling_size_MHz": 28.6, "highest_NQR_line_MHz": 14.8}, "S3": {"Vzz_1e21_V_per_m2": 16.7, "asymmetry": 0.25, "isotope": "33S", "quadrupole_coupling_size_MHz": 28.0, "highest_NQR_line_MHz": 14.1}, "S4": {"Vzz_1e21_V_per_m2": 18.2, "asymmetry": 0.44, "isotope": "33S", "quadrupole_coupling_size_MHz": 30.5, "highest_NQR_line_MHz": 15.7}}}, "ground_state": {"method": "r²SCAN", "program": "dft", "energy_above_hull_meV_per_atom": 12, "magnetic_order": "none"}, "run_times": {"this_property": ["r²SCAN single point with electric field gradients (28 atoms, 72 k-points): 28 s on 16 vCPUs (Intel Xeon)."]}}